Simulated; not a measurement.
{"formula": "LaTaRu", "space_group": "P4/nmm", "property": "Bader charges", "method": {"name": "r²SCAN, with Bader's analysis of the density", "program": "our DFT code", "known_error": "In our tests on over 100 crystals, our DFT code's and VASP's mean charges of an element differed by 0.01 e in the median, and by about 0.3 e at most, in perchlorates, where our DFT code's match a calculation with all the electrons."}, "notes": ["A Bader charge is not an oxidation state: in a salt it's usually smaller, and in an alloy it also counts how the atoms share the space.", "Our own script averages the atoms' charges, and gives any maximum of the density on a bond between two like atoms of a non-metal or metalloid to those atoms.", "Electrons between the atoms, as in an electride, count as an atom's unless the density has a maximum there.", "The values leave out spin–orbit coupling."], "structure": {"origin_choice": 2, "cell": {"a": 4.516, "c": 6.797}, "sites": [["La", "2c", 0.25, 0.25, 0.3665], ["Ta", "2a", 0.75, 0.25, 0], ["Ru", "2c", 0.25, 0.25, 0.8156]], "relaxed_in": "r²SCAN", "starting_structure": "a calculated one from the Alexandria database"}, "values": {"mean_charges_e": {"La": 1.12, "Ta": 0.86, "Ru": -1.98}, "mean_basin_volumes_Å3": {"La": 25.1, "Ta": 17.0, "Ru": 27.3}}, "ground_state": {"method": "r²SCAN", "program": "our DFT code", "energy_above_hull_meV_per_atom": 112, "magnetic_order": "none"}, "run_times": {"this_property": ["Our DFT code, r²SCAN single point with Bader charges (6 atoms, 640 k-points): 31 s on 4 vCPUs (Intel Xeon)."]}}